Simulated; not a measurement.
{"formula": "Sn2SiS4", "space_group": "P2_1/c", "property": "lattice thermal conductivity", "of": {"temperature_K": 600}, "method": {"name": "the phonons' Boltzmann equation with three-phonon, four-phonon and isotope scattering, and wave-like tunnelling between branches, on forces from r²SCAN+rVV10", "program": "The DFT code, phono3py 4.13 and FourPhonon 1.3, with our own scripts for the force constants", "known_error": "In our tests near 300 K, some in PBEsol, crystals that were too anharmonic for this method or had imaginary modes came out at 0.3 to 4 times the measured value."}, "notes": ["The crystal is taken as perfectly ordered, and any mixing of its elements on one kind of site, as in a solid solution, would usually lower the conductivity, and greatly if their masses differ widely.", "An element's sites are numbered in the order in which the structure lists them.", "Wavevectors q are in the reciprocal axes of the conventional cell.", "The values leave out spin–orbit coupling.", "The remaining notes are on the crystal's structure and ground state.", "The gap in r²SCAN+rVV10 is typically 20 to 30% too narrow, by our tests."], "caution": "Some of these results are doubtful; see the notes after them.", "values": {"conductivity_W_per_m_K": null}, "structure": {"cell": {"a": 8.238, "b": 8.309, "c": 11.225, "beta": 117.19}, "sites": [["Sn", "4e", 0.0059, 0.2409, 0.3932], ["Sn", "4e", 0.4503, 0.1519, 0.6955], ["Si", "4e", 0.2946, 0.7152, 0.48], ["S", "4e", 0.0652, 0.6313, 0.9139], ["S", "4e", 0.2469, 0.5364, 0.599], ["S", "4e", 0.3037, 0.6199, 0.3058], ["S", "4e", 0.4516, 0.1792, 0.3961]], "relaxed_in": "r²SCAN+rVV10", "starting_structure": "a calculated one from the Materials Project"}, "ground_state": {"method": "r²SCAN+rVV10", "program": "dft", "energy_above_hull_meV_per_atom": 6, "magnetic_order": "none"}, "notes_on_the_results": {"notes": ["The conductivity isn't settled, since at 600 K the calculated widths of its phonons are on average 11.5% of their frequencies, and we trust this perturbation theory only up to 8%. The fitted force constants give no imaginary phonon.", "Much of the heat would pass by tunnelling between modes, which this method overestimates in a crystal of weakly bound layers, chains or molecules. The solution itself came to 0.41 W/(m K), as a mean over directions. That and the figures below may be far off, and count as no values. In our tests, crystals that were too anharmonic mostly came out at 0.4 to 0.9 times their measured conductivities, but CuI at 4 times. The force constants were fitted to the forces in 70 randomly displaced supercells, with Born charges found by perturbation theory with r²SCAN.", "By direction, the solution came to 0.38 W/(m K) along a, 0.34 along b and 0.54 along c, and its principal values are 0.34, 0.35 and 0.55. The lowest lies along b. The lowest isn't settled, since much of it is tunnelling between modes, which this method overestimates across weakly bound layers or chains. The middle principal value, 0.35, may be too high, since 61% of it is tunnelling between modes, which this method overestimates across weakly bound chains or molecules.", "The heat capacity is 1.64 MJ/(m³ K). In displacements as large as classical thermal motion's, the cubic forces are 25% of the harmonic ones. The strongest bonds set that figure, which says little of a loosely held atom. Over all the modes, most of which carry little heat, the phonons' widths are on average 11.5% of their frequencies. Four-phonon collisions make 31% of the scattering of those that carry the heat.", "Half of the heat is carried by phonons below 24 cm⁻¹, and nine tenths below 196, in a spectrum that reaches 560 and whose widest gap runs from 396 to 491. Half is carried by free paths of over 3.5 nm, in modes that hold 0.55% of the heat capacity. Half is carried by phonons that are faster than 1.5 km/s, and half by those that live longer than 2.6 ps. These medians follow whichever modes still carry the heat, so more scattering can raise them.", "By frequency, in steps of 50 cm⁻¹ from zero, the shares of the heat are 69, 14, 3, 4, 2 and 3%, with 5% above 300. By branch, counted from the lowest at each wavevector, the first 6 carry 19, 22, 16, 2, 3 and 2%, and the other 78 together 35%.", "These are the 8 modes with the largest shares of the heat on this mesh of 245 wavevectors, each with its number of equivalent wavevectors, its frequency, speed and lifetime, and their joint share: branch 3 at q = (0, 0, 1/5), ×2, 24 cm⁻¹, 3.4 km/s, 7.1 ps, 4.8%; branch 3 at q = (1/7, 0, −1/5), ×2, 23 cm⁻¹, 3.3 km/s, 6.2 ps, 4.0%; branch 2 at q = (1/7, 0, −1/5), ×2, 14 cm⁻¹, 1.9 km/s, 16 ps, 3.5%; branch 1 at q = (0, 1/7, 0), ×2, 10 cm⁻¹, 1.8 km/s, 17 ps, 2.9%; branch 2 at q = (0, 0, 1/5), ×2, 13 cm⁻¹, 1.8 km/s, 14 ps, 2.5%; branch 2 at q = (1/7, 1/7, 0), ×4, 16 cm⁻¹, 1.8 km/s, 7.9 ps, 2.3%; branch 1 at q = (1/7, 0, 0), ×2, 12 cm⁻¹, 1.8 km/s, 13 ps, 2.3%; branch 3 at q = (1/7, 0, 0), ×2, 19 cm⁻¹, 2.7 km/s, 5.2 ps, 2.2%. The modes nearest Γ also stand for the longer waves that the mesh misses, so their shares, and those of the lowest frequencies, depend on the mesh. The four-phonon rates are sampled at random, so the lifetime and share of a mode that is scattered mostly that way can be far off.", "It would be 21% higher without four-phonon scattering, the same with one isotope of each element, and the same by relaxation times, which treat every collision as resisting the flow. Tunnelling between modes gives 61% of it, or 0.25 W/(m K), which is left out of the shares of the heat above. Our own correction for the longest sound waves, which phono3py's mesh samples poorly, gives 7% of the conductivity. In grains of 100 nm, whose walls scatter every phonon, it is 0.40 W/(m K), or 98% as much. That includes 0.25 W/(m K) of tunnelling, which was calculated again with the walls' scattering added to the modes' widths. Of the heat in those grains, tunnelling aside, half is carried below 28 cm⁻¹ and nine tenths below 212, and the lowest three branches carry 53%. Tunnelling isn't calculated again for the mean values without four-phonon scattering and with one isotope of each element, but is held at 0.25 W/(m K).", "By the fitted force constants, the lowest optical mode at Γ is 26 cm⁻¹, moving the atoms mostly along b, with 86% of its kinetic energy on Sn (47% on Sn1 and 39% on Sn2) and 14% on S; and the lowest mode of the waves that double the cell, at q = (0, 0, 1/2), is 24 cm⁻¹, with 73% of its kinetic energy on Sn (58% on Sn1 and 15% on Sn2) and 24% on S (12% on S1). Under 40 cm⁻¹ the fit can be off by tens of cm⁻¹, and can hide a weak instability. A mode can be low because its atoms are heavy, so these shares needn't show which atom is held most loosely.", "At 600 K its phonons are strongly damped. Heat then also shifts their frequencies, which is left out, and can change the value by a third or more.", "A separate calculation of its harmonic spectrum, by frozen waves, found no imaginary mode at its own wavevectors."]}, "run_times": {"this_property": ["Drawing of randomly displaced supercells: 2 s on 4 vCPUs (AMD EPYC).", "r²SCAN+rVV10 single point, 74 runs: from 12 s (112 atoms, 2 k-points) to 60 s (140 atoms, 2×2×2 k-mesh) on 16 vCPUs (AMD EPYC), summing to 29 min.", "r²SCAN DFPT permittivity and Born charges with their ground state (28 atoms, 24 k-points, further k-points of its own for the field's response): 48 s on 16 vCPUs (AMD EPYC).", "phono3py and FourPhonon, phonon Boltzmann transport with three-phonon scattering and randomly sampled four-phonon processes, after a fit of force constants to given forces (28 atoms, 245 three-phonon q-points): 15 min on 16 vCPUs (AMD EPYC).", "Together these used 12 vCPU-hours."]}}